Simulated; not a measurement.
{"formula": "Co5Pd", "space_group": "Cmmm", "property": "orbital make-up of the electronic states", "method": {"name": "r²SCAN, with Löwdin's projections of the states", "program": "our DFT code", "known_error": "In our tests on 61 crystals, our DFT code and VASP agreed within 0.05 eV on a centre and 1 point on a share nine times in ten, but another choice of orbitals often changes a share by 10 to 60% of itself, and typically moves a centre by 0.1 eV, or by 0.3 for an early metal's d and 0.7 for a metal's p."}, "notes": ["Our DFT code projects the states on free atoms' orbitals, made orthogonal by Löwdin's method, and our own script averages over energy, so counts and shares are approximate.", "A shell's centre is the mean energy of the middle 80% of its filled states, over all its element's atoms, and its marks are the means around their 10% and 90% points. Its count includes its share of the bonds, so a formally empty shell has one too.", "Energies are from the Fermi level, and states are counted down to −12 eV. A shell may have gaps between its marks, so its centre is a mean and needn't be a level. Weight in a distant band can pull a mark far out, and the centre too.", "Densities of states are of both spins, and are converged to about 5%, except beside narrow peaks and in dips. Those at the Fermi level are averaged over about 0.1 eV, so beside a steep edge they take in its tail.", "The rest of the states lies in shells that aren't named, such as most elements' outer s, or in no orbital, as between the atoms. Most metals' empty p shells aren't projected on, so their neighbours' counts and shares take in part of that weight.", "The remaining notes are on the crystal's structure and ground state.", "r²SCAN puts the magnetic metals Cr, Fe and Co too low in energy beside many of their compounds, so one that has been made can seem unstable, most of all where that element is among its competing phases.", "r²SCAN can give a metal moments that are too large, or that the real one lacks, and can choose the wrong order."], "structure": {"cell": {"a": 3.624, "b": 10.583, "c": 3.635}, "sites": [["Co", "2a", 0, 0, 0], ["Co", "4i", 0, 0.3286, 0], ["Co", "4j", 0, 0.172, 0.5], ["Pd", "2c", 0.5, 0, 0.5]], "relaxed_in": "r²SCAN", "starting_structure": "a calculated one from the Alexandria database"}, "values": {"filled_shells": {"Co 3d": {"electrons_per_atom": 7.7, "centre_eV": -2.85, "lower_mark_eV": -5.0, "upper_mark_eV": -0.9}, "Pd 4d": {"electrons_per_atom": 9.3, "centre_eV": -3.89, "lower_mark_eV": -5.7, "upper_mark_eV": -1.5}}, "states_at_the_fermi_level_per_eV_per_atom": 0.88, "mean_states_per_eV_per_atom_in_ranges_from_the_fermi_level": {"−1.5 to 0 eV": 1.02, "−0.3 to 0 eV": 0.8, "0 to 0.3 eV": 0.85, "0 to 1.5 eV": 1.12}, "shares_at_the_fermi_level_percent": {"Co 3d": 80, "Pd 4d": 7, "the rest": 13}, "states_at_the_fermi_level_per_eV_per_atom_of_its_element": {"Co 3d": 0.85, "Pd 4d": 0.36}}, "ground_state": {"method": "r²SCAN", "program": "our DFT code", "energy_above_hull_meV_per_atom": 55, "magnetic_order": "ferromagnetic"}, "notes_on_the_results": {"notes": ["Within 1.5 eV of the Fermi level the density of states, per eV and atom and averaged over about 0.1 eV, is highest (1.97) at the lower end of that range. Within 1.5 eV of the Fermi level it is lowest (0.72) at the upper end of that range."]}, "run_times": {"this_property": ["Our DFT code, r²SCAN single point with density of states (6 atoms, 10×10×10 k-mesh, 6,498-point k-mesh for the density of states, spin-polarised): 62 s on 16 vCPUs (AMD EPYC)."]}}